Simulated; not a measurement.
{"formula": "Cs2ScPaTe4", "space_group": "P2/m", "property": "relaxed structure and formation energy", "method": {"name": "r²SCAN+rVV10", "program": "dft", "known_error": "On compounds of Pa to Cm in our tests, with or without rVV10, it missed over 50 measured formation enthalpies by 0.07 to 0.08 eV per atom and 147 volumes by 2.2% on average. Its competing phases and elements may have used any of our builds. Put on one zero, their energies agreed within 0.13 meV per atom in nine of ten, but about one magnetic run in fifty ended in another state."}, "notes": ["A learned potential took the relaxation's first steps, and DFT finished it. No distortion of lower symmetry was looked for, except any that an order of spins or orbitals brings, so the crystal may be unstable against one.", "The values with spin–orbit coupling rest on a further run, with no atom moved and the spins started along c. All the others leave it out. With Pa to Cm we haven't tested the coupling's effect on the formation energy against measurement, and it can differ much between functionals and between programs.", "The hull is built from a list of measured and predicted phases of these elements, in the same method. Most of those were relaxed by a learned potential and then loosely by DFT, which in a few left the potential's cell as it was.", "In our tests the cohesive energies of 22 transition metals missed by 0.4 eV per atom on average, and a compound carries its elements' errors in proportion.", "In our tests the cohesive energies of Th to Cm missed by up to 1 eV per atom.", "The states at the Fermi level are averaged over about 0.1 eV.", "A label such as Cs1 counts that element's sites, in the structure's order.", "The formation energy is relative to bcc Cs, hcp Sc (ferromagnetic in r²SCAN+rVV10, unlike the real metal; the moments lower that metal by about 40 meV per Sc atom), tetragonal Pa and trigonal Te.", "Our list of phases has no other structure of this formula, so none was compared.", "Few compounds of Pa have been made, so a missing competing phase is likelier than usual.", "A partly filled 5f shell has several states in r²SCAN, and a calculation can end in one that is up to 0.1 eV per atom above the lowest, with another gap and another ranking of the magnetic orders. In our tests, r²SCAN's volumes for metals with moments on uranium, plutonium or americium ran from 6% too small to 15% too large.", "Protactinium has no stable isotope, so this crystal is radioactive.", "DFT can miss strong correlation in the 5f bands of protactinium, so the real states at the Fermi level may be quite different.", "r²SCAN+rVV10 can give a metal moments that are too large, or that the real one lacks, and can choose the wrong order."], "caution": "Some of these results are doubtful; see the notes after them.", "structure": {"cell": {"a": 7.663, "b": 4.367, "c": 9.284, "beta": 105.52}, "sites": [["Cs", "1a", 0, 0, 0], ["Cs", "1e", 0.5, 0.5, 0], ["Sc", "1f", 0, 0.5, 0.5], ["Pa", "1g", 0.5, 0, 0.5], ["Te", "2m", 0.2166, 0, 0.6862], ["Te", "2n", 0.2551, 0.5, 0.3051]], "relaxed_in": "r²SCAN+rVV10", "before_relaxation": {"source": "a calculated one from the Alexandria database", "space_group": "P2/m", "cell": {"a": 7.676, "b": 4.423, "c": 9.356, "beta": 105.72}, "sites": [["Cs", "1a", 0, 0, 0], ["Cs", "1e", 0.5, 0.5, 0], ["Sc", "1f", 0, 0.5, 0.5], ["Pa", "1g", 0.5, 0, 0.5], ["Te", "2m", 0.2187, 0, 0.6848], ["Te", "2n", 0.2582, 0.5, 0.3077]]}}, "values": {"formation_energy_eV_per_atom": -1.307, "energy_above_hull_meV_per_atom": 30, "cohesive_energy_eV_per_atom": 4.14, "band_gap_eV": 0.0, "states_at_fermi_level_per_eV_per_atom": 0.33, "unenhanced_sommerfeld_coefficient_mJ_per_K2_per_mol_of_atoms": 0.78, "density_g_per_cm3": 5.84, "volume_Å3_per_atom": 37.42, "magnetic_order": "antiferromagnetic", "kind_of_order_is_decided_in_this_method": false, "net_moment_μB_per_formula_unit": 0.0, "formation_energy_with_spin_orbit_eV_per_atom": -1.298, "band_gap_with_spin_orbit_eV": 0.0, "states_at_fermi_level_with_spin_orbit_per_eV_per_atom": 0.4, "dimensions_of_bonding": 3, "is_polar": false, "nearest_neighbours_Å": {"Sc–Te": 3.0, "Pa–Te": 3.12, "Cs–Te": 3.69}, "neighbours": {"Cs1": "6 Te (4 at 3.69 and 2 at 3.72 Å)", "Cs2": "6 Te (2 at 3.79 and 4 at 3.82 Å)", "Sc": "6 Te at 3.00 Å [ScTe₆ octahedron, angles 86 to 94°]", "Pa": "6 Te at 3.12 Å [PaTe₆ octahedron, angles 85 to 95°]", "Te1": "2 Sc at 3.00 Å, 1 Pa at 3.12 Å and 3 Cs (1 at 3.72 and 2 at 3.82 Å)", "Te2": "1 Sc at 3.00 Å, 2 Pa at 3.12 Å and 3 Cs (2 at 3.69 and 1 at 3.79 Å)"}, "lowest_mixture_of_other_formulas": [{"formula": "Cs2PaTe3", "space_group": "P2_1/c", "share_of_atoms": 0.548, "formation_energy_eV_per_atom": -1.298, "structure_is_by_analogy": true}, {"formula": "CsSc3Te5", "space_group": "Pnma", "share_of_atoms": 0.26, "formation_energy_eV_per_atom": -1.49, "structure_is_by_analogy": true}, {"formula": "CsScTe2", "space_group": "P6_3/mmc", "share_of_atoms": 0.154, "formation_energy_eV_per_atom": -1.485, "structure_is_from": "Alexandria"}, {"formula": "Pa7Te", "space_group": "Fm-3m", "share_of_atoms": 0.038, "formation_energy_eV_per_atom": -0.245, "structure_is_from": "Alexandria"}], "energy_above_that_mixture_meV_per_atom": 30}, "notes_on_the_results": {"notes": ["Through its 6 Te, Sc shares edges with 2 Sc and 4 Pa. Through its 6 Te, Pa shares edges with 4 Sc and 2 Pa. That count leaves out Cs.", "The moments on protactinium are the spins alone, without the orbital moment, which opposes the spin and is usually as large or larger. The real moments on protactinium, and their order, may be quite different, and in many such metals they vanish.", "The magnetic order is undecided, since the lowest states are too close to rank with confidence."]}, "run_times": {"relaxation_and_ground_state": ["The learned potential PET-MAD, first guess at the structure, which DFT may not use (8 atoms): 16 s on 4 vCPUs (AMD EPYC).", "r²SCAN+rVV10 single point, 2 runs (8 atoms): 17 s (32 k-points, spin-polarised) and 21 s (144 k-points, light settings) on 4 vCPUs (Intel Xeon).", "r²SCAN+rVV10 single point, 11 runs (spin-polarised, light settings): from 14 s (8 atoms, 192 k-points) to 2.0 min (32 atoms, 48 k-points) on 16 vCPUs (Intel Xeon), summing to 7.9 min.", "r²SCAN+rVV10 relaxation, 4 runs (spin-polarised): from 36 s (8 atoms, 120 k-points, 6 steps) to 1.8 min (8 atoms, 320 k-points, 4 steps) on 16 vCPUs (Intel Xeon), summing to 4.8 min.", "r²SCAN+rVV10 single point, 2 runs (16 atoms, spin-polarised, light settings): 73 s (80 k-points) and 2.2 min (72 k-points) on 16 vCPUs (Intel Xeon).", "r²SCAN+rVV10 single point with band energies (16 atoms, 160 k-points, bands at 135 k-points, spin-polarised): 2.2 min on 16 vCPUs (Intel Xeon).", "r²SCAN+rVV10 single point with density of states (16 atoms, 32 k-points, 256-point k-mesh for the density of states, spin-polarised): 70 s on 16 vCPUs (Intel Xeon).", "r²SCAN+rVV10+SOC single point with density of states (16 atoms, 32 k-points, 256-point k-mesh for the density of states): 2.9 min on 16 vCPUs (Intel Xeon).", "Together these used 6.0 vCPU-hours."]}}